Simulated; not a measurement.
{"material": "amorphous SiO₂/largely crystalline HfO₂ with an oxide layer of 75% Rb and 25% U", "family": "dipole layers between amorphous silica and largely crystalline hafnia", "design": {"dopant": "Rb", "codopant": "U", "share": 25}, "added_cations_1e14_per_cm2": {"Rb": 5.44, "U": 1.81}, "method": "Learned potentials made this structure. NEP89 quenched the two films, and PET-MAD relaxed them, and then, with every mass set to 25 u, melted the middle of the stack at 5000 K, held it at 3200 K for 4.5 ps, cooled it to 1400 K in 9 ps and then to 100 K, and relaxed it. r²SCAN at 500 eV (PAW, Γ point, dipole correction) then relaxed it for up to 12 steps, towards 0.12 eV/Å. Atoms tagged 0 stayed where the potentials put them, and those tagged 2 moved as one body. The undoped stacks' and crystalline oxides' values were calculated beforehand in the DFT code, with the same PAW files. A threshold shift is the vacuum step of a blank, which is the same stack with a layer of HfO₂, less this stack's.", "check_against_measurements": "This method missed its check: for six elements, differences between mean shifts were 0.32 V off, where 0.25 was allowed and predicting no change gives 0.44. That supports a large change's direction, and not its size. The other quantities are unchecked. No measured shift was compared for Rb. No measured shift was compared for U.", "limits": "There is no silicon channel, gate metal or fixed charge, and the layer was put at the interface by hand. The potentials have no explicit long-range electrostatics. PET-MAD's energies favour large dipoles more than r²SCAN's do, so it probably exaggerates differences between layers. The slab's free faces can set its gap. The melt's height is fixed by an assumed volume for each oxide, which the added thickness mostly repeats.", "note": "This is one small glass. Its step scatters from glass to glass by 0.6 to 1.2 V, depending on the layer, so only the mean of many is a prediction. A state's shares are as the DFT code divides it among the atoms, and another division would give other shares.", "zero_of_the_shifts": "The blank only adds HfO₂ to HfO₂, which should shift nothing, yet its vacuum step lies 0.26 ± 0.05 V from that of the stack with no layer, for an unknown cause. So the zero of these shifts is unsure by about that much, and those from the blank were mostly more negative than the measured ones.", "threshold_shift_of_all_cells_V": {"mean": -1.321, "standard_error": 0.109, "cells": 113, "mean_from_the_stack_with_no_layer": -1.048}, "r2SCAN": {"vacuum_step_hafnia_less_silica_eV": 0.564, "slab_gap_eV": 1.828, "highest_filled_state_shares": {"Si": 0.0, "O": 0.91, "Hf": 0.07, "Rb": 0.02, "U": 0.0}, "lowest_empty_state_shares": {"Si": 0.0, "O": 0.11, "Hf": 0.01, "Rb": 0.0, "U": 0.88}, "threshold_shift_V": -2.481, "largest_force_left_eV_per_angstrom": 0.115, "dopants": {"Rb": {"effective_coordination_number": 5.52, "oxygen_bond_angstrom": 2.963, "share_of_its_oxygens_on_Si": 0.64, "share_of_its_oxygens_on_Hf": 0.25}, "U": {"effective_coordination_number": 3.66, "oxygen_bond_angstrom": 1.965, "share_of_its_oxygens_on_Si": 0.0, "share_of_its_oxygens_on_Hf": 0.7}}, "Si_O_Si_bridges": 46, "oxygens_on_one_Si": 4, "O_O_bonds": 0}, "structure_from_the_learned_potentials": {"cell_angstrom": [10.5, 10.5, 30.0], "elements": "Si Si O O Si O Si O O O O O Si O O O Si O O O O Si O O Si O O O O O Si O O O O O O Si O O Si O O O Si O O O O O O Si O Si O O O Si O Si Si O Si Si Si Si Si O Si O Si O O O O Hf O Hf O O Hf O O Hf Hf Hf O Hf Hf O Hf O O O O O O O O Hf Hf O O O Hf Hf O Hf O O O O O Hf O O Hf Hf O O O Hf O O O O O Hf O O O Hf Hf O O O O Hf Hf Hf O O O O Rb O O U Rb Rb O O O Rb Rb O U O O O Rb", "tags": "11101100101010010100111100111001100011101110011100100000011110100000011022212222111112112111122221212221221222112112221111211121112221221121212111111111111111111", "positions_angstrom": [[10.298, 7.495, 11.654], [9.988, 4.609, 11.526], [9.508, 7.582, 10.191], [8.092, 8.083, 7.896], [0.202, 2.849, 9.237], [5.91, 2.22, 14.972], [3.524, 4.917, 7.921], [3.116, 3.634, 6.977], [3.011, 0.817, 10.62], [4.098, 6.416, 5.429], [3.675, 6.736, 11.35], [0.769, 2.7, 6.0], [2.918, 0.42, 12.227], [2.774, 8.664, 6.399], [2.64, 6.227, 7.562], [7.544, 1.196, 9.847], [5.498, 5.743, 6.062], [10.271, 3.267, 12.44], [1.29, 6.825, 5.474], [4.812, 10.078, 5.993], [4.988, 1.868, 9.105], [4.419, 5.416, 10.779], [8.481, 5.123, 11.305], [5.383, 10.206, 10.433], [6.309, 0.128, 6.188], [5.06, 5.32, 7.568], [7.783, 9.95, 14.289], [3.102, 9.307, 12.306], [3.555, 4.792, 9.528], [6.863, 2.955, 7.631], [2.055, 2.389, 6.956], [6.732, 3.593, 10.357], [3.973, 1.105, 13.163], [10.346, 6.828, 7.815], [1.585, 2.335, 8.515], [8.13, 5.674, 8.909], [1.415, 1.061, 12.521], [6.683, 0.477, 11.046], [6.239, 1.694, 12.028], [6.619, 6.899, 6.006], [0.024, 1.68, 12.004], [10.402, 1.69, 10.35], [6.88, 4.075, 13.118], [3.594, 10.123, 8.428], [2.75, 7.057, 6.168], [0.209, 4.242, 10.084], [5.954, 5.996, 10.454], [7.527, 9.779, 11.678], [6.418, 1.572, 5.428], [9.166, 7.465, 5.574], [9.407, 0.739, 12.652], [3.431, 10.082, 6.822], [10.021, 4.987, 6.063], [7.791, 7.989, 6.288], [2.642, 0.963, 6.458], [6.151, 4.342, 5.454], [6.517, 0.387, 7.773], [2.676, 7.717, 12.281], [9.518, 8.485, 12.689], [4.24, 0.522, 9.634], [6.131, 3.35, 11.966], [9.66, 3.036, 7.984], [7.299, 5.101, 10.192], [9.029, 7.041, 8.735], [10.364, 6.546, 6.204], [6.956, 3.012, 5.998], [6.589, 1.735, 8.658], [8.534, 3.008, 5.601], [9.867, 3.431, 6.409], [0.06, 5.964, 12.2], [8.567, 9.846, 12.933], [7.341, 9.453, 5.735], [6.078, 7.366, 24.566], [8.47, 9.115, 22.558], [3.27, 0.365, 24.513], [0.176, 3.815, 18.759], [5.749, 2.116, 22.754], [9.887, 0.362, 23.044], [6.077, 0.366, 24.566], [3.221, 9.117, 22.556], [8.107, 2.179, 20.38], [9.605, 0.417, 20.965], [4.906, 9.251, 14.669], [2.556, 2.024, 17.262], [3.199, 1.923, 20.462], [7.222, 9.115, 24.143], [4.483, 9.072, 18.895], [5.835, 0.239, 18.75], [4.636, 7.366, 23.039], [4.47, 0.356, 20.966], [0.354, 7.107, 19.013], [2.044, 7.618, 20.073], [4.373, 5.96, 18.843], [5.749, 5.615, 22.754], [3.22, 2.117, 22.556], [0.828, 0.362, 24.569], [3.22, 5.619, 22.557], [7.02, 3.934, 20.461], [8.518, 3.867, 24.518], [8.244, 5.59, 20.412], [1.974, 5.613, 24.144], [6.077, 3.867, 24.567], [0.498, 9.114, 22.756], [1.917, 0.152, 20.438], [7.223, 5.615, 24.144], [1.973, 2.113, 24.144], [3.938, 3.699, 17.391], [7.222, 2.115, 24.144], [0.828, 3.864, 24.572], [3.269, 3.866, 24.512], [9.928, 9.154, 19.056], [4.429, 7.394, 20.97], [8.47, 2.117, 22.559], [3.247, 9.161, 20.468], [9.497, 5.509, 18.765], [3.27, 7.366, 24.515], [9.886, 7.363, 23.044], [4.637, 3.867, 23.04], [4.038, 3.841, 20.678], [9.594, 3.846, 20.851], [1.473, 5.232, 19.465], [3.135, 5.757, 20.368], [0.498, 5.614, 22.757], [1.567, 2.443, 19.45], [6.557, 4.237, 16.834], [0.994, 3.369, 17.006], [0.497, 2.114, 22.759], [5.808, 7.449, 19.363], [9.476, 2.063, 18.835], [4.041, 1.466, 18.698], [0.83, 7.363, 24.569], [1.974, 9.112, 24.143], [9.886, 3.863, 23.045], [3.45, 1.149, 15.8], [8.519, 7.366, 24.518], [8.519, 0.364, 24.516], [6.678, 2.154, 18.758], [8.372, 9.112, 20.432], [4.637, 0.367, 23.041], [0.32, 0.498, 19.227], [5.748, 9.116, 22.753], [7.166, 0.329, 20.406], [8.47, 5.618, 22.559], [0.603, 7.367, 17.213], [2.808, 4.345, 14.403], [1.3, 7.966, 11.336], [7.083, 8.932, 18.775], [5.348, 0.518, 14.872], [6.109, 6.734, 13.653], [8.716, 8.676, 16.494], [7.132, 7.403, 20.849], [9.637, 7.289, 20.873], [6.911, 5.88, 18.809], [0.81, 9.711, 9.136], [2.422, 8.774, 15.941], [6.121, 0.134, 16.828], [5.617, 4.034, 18.413], [2.554, 7.055, 13.685], [4.624, 4.132, 11.787], [1.317, 0.455, 17.542], [8.509, 2.999, 15.201]]}, "structure_after_r2SCAN": {"cell_angstrom": [10.5, 10.5, 30.0], "elements": "Si Si O O Si O Si O O O O O Si O O O Si O O O O Si O O Si O O O O O Si O O O O O O Si O O Si O O O Si O O O O O O Si O Si O O O Si O Si Si O Si Si Si Si Si O Si O Si O O O O Hf O Hf O O Hf O O Hf Hf Hf O Hf Hf O Hf O O O O O O O O Hf Hf O O O Hf Hf O Hf O O O O O Hf O O Hf Hf O O O Hf O O O O O Hf O O O Hf Hf O O O O Hf Hf Hf O O O O Rb O O U Rb Rb O O O Rb Rb O U O O O Rb", "tags": "11101100101010010100111100111001100011101110011100100000011110100000011022212222111112112111122221212221221222112112221111211121112221221121212111111111111111111", "positions_angstrom": [[10.31, 7.418, 11.655], [9.961, 4.542, 11.548], [9.512, 7.551, 10.192], [8.092, 8.083, 7.896], [0.192, 2.81, 9.252], [6.052, 1.809, 15.113], [3.524, 4.917, 7.921], [3.116, 3.634, 6.977], [3.084, 0.83, 10.675], [4.098, 6.416, 5.429], [3.689, 6.684, 11.38], [0.769, 2.7, 6.0], [2.947, 0.367, 12.275], [2.774, 8.664, 6.399], [2.64, 6.227, 7.562], [7.564, 1.177, 9.825], [5.498, 5.743, 6.062], [10.192, 3.178, 12.431], [1.29, 6.825, 5.474], [4.812, 10.078, 5.993], [4.99, 1.854, 9.096], [4.396, 5.364, 10.785], [8.453, 5.073, 11.317], [5.425, 10.153, 10.37], [6.309, 0.128, 6.188], [5.06, 5.32, 7.568], [7.734, 9.704, 14.268], [3.113, 9.249, 12.206], [3.527, 4.78, 9.516], [6.863, 2.955, 7.631], [2.055, 2.389, 6.956], [6.747, 3.549, 10.33], [3.986, 0.969, 13.285], [10.346, 6.828, 7.815], [1.585, 2.335, 8.515], [8.13, 5.674, 8.909], [1.414, 0.986, 12.5], [6.706, 0.434, 11.015], [6.21, 1.645, 11.966], [6.619, 6.899, 6.006], [0.011, 1.603, 12.018], [10.401, 1.63, 10.349], [6.766, 4.009, 13.143], [3.594, 10.123, 8.428], [2.75, 7.057, 6.168], [0.186, 4.195, 10.102], [5.936, 5.937, 10.437], [7.545, 9.735, 11.653], [6.418, 1.572, 5.428], [9.166, 7.465, 5.574], [9.404, 0.647, 12.682], [3.431, 10.082, 6.822], [10.021, 4.987, 6.063], [7.791, 7.989, 6.288], [2.642, 0.963, 6.458], [6.151, 4.342, 5.454], [6.517, 0.387, 7.773], [2.669, 7.666, 12.296], [9.524, 8.41, 12.674], [4.259, 0.506, 9.648], [6.104, 3.291, 11.931], [9.66, 3.036, 7.984], [7.296, 5.066, 10.18], [9.029, 7.041, 8.735], [10.364, 6.546, 6.204], [6.956, 3.012, 5.998], [6.589, 1.735, 8.658], [8.534, 3.008, 5.601], [9.867, 3.431, 6.409], [0.03, 5.896, 12.214], [8.564, 9.749, 12.934], [7.341, 9.453, 5.735], [6.021, 6.807, 24.8], [8.414, 8.556, 22.792], [3.214, -0.194, 24.747], [0.112, 3.267, 19.026], [5.692, 1.557, 22.989], [9.831, -0.197, 23.278], [6.021, -0.192, 24.8], [3.164, 8.558, 22.79], [8.055, 1.605, 20.625], [9.546, -0.131, 21.193], [4.817, 8.922, 14.766], [2.488, 1.522, 17.492], [3.15, 1.356, 20.696], [7.165, 8.556, 24.377], [4.435, 8.528, 19.119], [5.782, -0.315, 18.942], [4.579, 6.807, 23.273], [4.423, -0.204, 21.191], [0.279, 6.572, 19.209], [2.001, 7.084, 20.234], [4.303, 5.426, 19.089], [5.692, 5.056, 22.988], [3.163, 1.558, 22.791], [0.772, -0.196, 24.803], [3.163, 5.06, 22.791], [6.962, 3.364, 20.747], [8.462, 3.308, 24.752], [8.196, 5.031, 20.66], [1.917, 5.054, 24.378], [6.021, 3.308, 24.802], [0.442, 8.556, 22.99], [1.876, -0.402, 20.678], [7.166, 5.056, 24.378], [1.917, 1.555, 24.378], [3.832, 3.182, 17.732], [7.166, 1.556, 24.378], [0.771, 3.305, 24.806], [3.212, 3.307, 24.746], [9.89, 8.622, 19.298], [4.38, 6.852, 21.197], [8.413, 1.558, 22.794], [3.205, 8.603, 20.707], [9.424, 4.956, 18.998], [3.213, 6.807, 24.749], [9.829, 6.804, 23.278], [4.58, 3.308, 23.274], [3.993, 3.295, 20.869], [9.541, 3.292, 21.082], [1.406, 4.695, 19.702], [3.057, 5.231, 20.601], [0.441, 5.055, 22.991], [1.51, 1.894, 19.706], [6.322, 3.695, 17.103], [0.913, 2.817, 17.278], [0.441, 1.555, 22.993], [5.765, 6.9, 19.585], [9.421, 1.502, 19.083], [3.98, 0.904, 18.922], [0.773, 6.805, 24.803], [1.918, 8.554, 24.377], [9.829, 3.304, 23.279], [3.467, 0.83, 15.966], [8.462, 6.807, 24.752], [8.463, -0.195, 24.75], [6.611, 1.616, 19.003], [8.328, 8.561, 20.653], [4.581, -0.192, 23.275], [0.29, -0.034, 19.474], [5.692, 8.558, 22.987], [7.108, -0.238, 20.608], [8.413, 5.059, 22.793], [0.483, 6.875, 17.408], [4.009, 3.747, 14.835], [1.306, 7.87, 11.311], [7.047, 8.371, 18.961], [5.344, 0.151, 15.032], [6.213, 7.012, 13.322], [8.829, 8.596, 16.655], [7.08, 6.858, 21.065], [9.585, 6.733, 21.094], [6.826, 5.274, 19.074], [0.914, 9.665, 9.271], [2.475, 8.214, 16.225], [6.055, -0.351, 17.008], [5.523, 3.474, 18.763], [2.489, 7.046, 13.702], [4.601, 4.034, 11.716], [1.287, -0.087, 17.776], [8.438, 3.144, 15.325]]}, "run_times": ["melt and quench of 2 cells with the learned potential PET-MAD, 64 runs (161 atoms): 2,244 to 7,553 s each on 4 vCPUs (AMD EPYC, Intel Xeon).", "r²SCAN relaxation, 122 runs (161 atoms): 326 to 2,683 s each on 16 vCPUs (AMD EPYC, Intel Xeon).", "HSE06 single point, 2 runs (161 atoms): 611 to 837 s each on 16 vCPUs (AMD EPYC)."]}